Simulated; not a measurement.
{"formula": "Fe4Rh5In", "space_group": "P4/mmm", "property": "relaxed structure and formation energy", "method": {"name": "r²SCAN", "program": "dft", "known_error": "On magnetic metals in our tests, it missed measured formation enthalpies by 0.08 eV per atom and volumes by 2% on average. Its competing phases and elements may have used any of our builds. Put on one zero, their energies agreed within 0.13 meV per atom in nine of ten, but about one magnetic run in fifty ended in another state."}, "notes": ["A learned potential took the relaxation's first steps, and DFT finished it. No distortion of lower symmetry was looked for, except any that an order of spins or orbitals brings, so the crystal may be unstable against one.", "The hull is built from a list of measured and predicted phases of these elements, in the same method. Most of those were relaxed by a learned potential and then loosely by DFT, which in a few left the potential's cell as it was.", "In our tests the cohesive energies of 22 transition metals missed by 0.4 eV per atom on average, and a compound carries its elements' errors in proportion.", "The states at the Fermi level are averaged over about 0.1 eV.", "A label such as Fe1 counts that element's sites, in the structure's order.", "Our list of phases has no other structure of this formula, so none was compared.", "r²SCAN puts the magnetic metals Cr, Fe and Co too low in energy beside many of their compounds, so one that has been made can seem unstable, most of all where that element is among its competing phases. In our tests, the formation energies of CoSb, Co₂P, Zr₂Co, HfCo₂, FeGe, FeSi and Cr₃Si lay about 0.1 to 0.2 eV per atom above measured ones, but those of Pt's alloys with Cr or Fe (CrPt₃, FePt, FePt₃ and Fe₃Pt) lay about as far below.", "The calculation leaves out spin–orbit coupling, which is strong on Rh, and can change or remove the moments, and with them the order and any gap.", "r²SCAN can give a metal moments that are too large, or that the real one lacks, and can choose the wrong order."], "values": {"formation_energy_eV_per_atom": -0.288, "energy_above_hull_meV_per_atom": 3, "cohesive_energy_eV_per_atom": 5.11, "band_gap_eV": 0.0, "states_at_fermi_level_per_eV_per_atom": 0.53, "unenhanced_sommerfeld_coefficient_mJ_per_K2_per_mol_of_atoms": 1.26, "density_g_per_cm3": 10.07, "volume_Å3_per_atom": 14.06, "magnetic_order": "antiferromagnetic", "kind_of_order_is_decided_in_this_method": true, "net_moment_μB_per_formula_unit": 0.0, "dimensions_of_bonding": 3, "is_polar": false, "nearest_neighbours_Å": {"Fe–Rh": 2.55, "Rh–In": 2.83}, "neighbours": {"Fe1": "8 Rh (4 at 2.59 and 4 at 2.60 Å) and 6 Fe (1 at 2.99, 4 at 3.00 and 1 at 3.01 Å)", "Fe2": "8 Rh (4 at 2.55 and 4 at 2.62 Å) and 5 Fe (4 at 3.00 and 1 at 3.01 Å)", "Rh1": "8 Fe at 2.60 Å and 6 Rh (2 at 2.98 and 4 at 3.00 Å)", "Rh2": "8 Fe (4 at 2.59 and 4 at 2.62 Å) and 6 Rh (1 at 2.94, 1 at 2.98 and 4 at 3.00 Å)", "Rh3": "4 Fe at 2.55 Å, 4 In at 2.83 Å and 5 Rh (1 at 2.94 and 4 at 3.00 Å)", "In": "8 Rh at 2.83 Å and 4 In at 3.00 Å"}, "shortest_distances_of_other_pairs_Å": {"Fe–In": 3.28}, "lowest_mixture_of_other_formulas": [{"formula": "FeRh", "space_group": "Pm-3m", "share_of_atoms": 0.8, "formation_energy_eV_per_atom": -0.235, "structure_is_from": "the Materials Project"}, {"formula": "RhIn", "space_group": "Pm-3m", "share_of_atoms": 0.2, "formation_energy_eV_per_atom": -0.515, "structure_is_from": "the Materials Project"}], "energy_above_that_mixture_meV_per_atom": 3}, "structure": {"cell": {"a": 3.004, "c": 15.577}, "sites": [["Fe", "2g", 0, 0, 0.096], ["Fe", "2g", 0, 0, 0.2893], ["Rh", "1c", 0.5, 0.5, 0], ["Rh", "2h", 0.5, 0.5, 0.1913], ["Rh", "2h", 0.5, 0.5, 0.3801], ["In", "1b", 0, 0, 0.5]], "relaxed_in": "r²SCAN", "before_relaxation": {"source": "a calculated one from the Alexandria database", "space_group": "P4/mmm", "cell": {"a": 3.082, "c": 14.983}, "sites": [["Fe", "2g", 0, 0, 0.0986], ["Fe", "2g", 0, 0, 0.2863], ["Rh", "1c", 0.5, 0.5, 0], ["Rh", "2h", 0.5, 0.5, 0.1918], ["Rh", "2h", 0.5, 0.5, 0.3843], ["In", "1b", 0, 0, 0.5]]}}, "notes_on_the_results": {"notes": ["The formation energy is relative to ferromagnetic bcc Fe, fcc Rh and tetragonal In."]}, "run_times": {"relaxation_and_ground_state": ["The learned potential PET-OMat, first guess at the structure, which DFT may not use (10 atoms): 8 s on 4 vCPUs (AMD EPYC).", "r²SCAN single point, 11 runs (10 atoms): from 6 s (64 k-points, spin-polarised) to 15 s (324 k-points, spin-polarised, light settings) on 4 vCPUs (AMD EPYC), summing to 2.1 min.", "r²SCAN single point, 22 runs (spin-polarised): from 8 s (20 atoms, 162 k-points, light settings) to 26 s (20 atoms, 200 k-points, light settings) on 16 vCPUs, summing to 5.9 min.", "r²SCAN relaxation, 5 runs (spin-polarised): from 16 s (10 atoms, 288 k-points, 7 steps) to 30 s (20 atoms, 144 k-points, 5 steps) on 16 vCPUs, summing to 2.0 min.", "r²SCAN single point with band energies (20 atoms, 338 k-points, bands at 126 k-points, spin-polarised): 45 s on 16 vCPUs (AMD EPYC).", "Together these used 2.4 vCPU-hours."]}}